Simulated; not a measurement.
{"formula": "La3Ni3Al", "space_group": "Cmcm", "property": "plasma frequency and Fermi velocity", "method": {"name": "r²SCAN", "program": "The DFT code and BoltzTraP2 26.3.1", "known_error": "In our tests on 28 metals, its plasma frequencies missed the measured ones by 13% in the median and were mostly too high, most of all in the magnets Fe and FeSn, at 1.7 and 2.6 times the measured."}, "notes": ["BoltzTraP2 interpolated the bands from 836 irreducible k-points. The sums over the Fermi surface are at 300 K, without spin–orbit coupling. The plasma frequency is Drude's, unscreened. All electrons are taken to have one mean free path λ, which isn't calculated. Correlations that make electrons heavier are left out."], "structure": {"cell": {"a": 4.085, "b": 10.708, "c": 13.759}, "sites": [["La", "4c", 0, -0.0001, 0.25], ["La", "8f", 0, 0.2772, 0.1055], ["Ni", "4c", 0, 0.6895, 0.25], ["Ni", "8f", 0, 0.4334, 0.5842], ["Al", "4a", 0, 0, 0]], "relaxed_in": "r²SCAN", "starting_structure": "a calculated one from the Alexandria database"}, "values": {"plasma_frequency_eV": 2.81, "rms_fermi_velocity_1e5_m_per_s": 2.85, "resistivity_times_mean_free_path_1e-16_ohm_m2": 18.9, "lowest_plasma_frequency_eV": 2.5, "highest_plasma_frequency_eV": 3.24, "resistivity_times_mean_free_path_along_best_axis_1e-16_ohm_m2": 14.8, "resistivity_times_mean_free_path_along_worst_axis_1e-16_ohm_m2": 22.9}, "ground_state": {"method": "r²SCAN", "program": "dft", "energy_above_hull_meV_per_atom": 14, "magnetic_order": "none"}, "notes_on_the_results": {"notes": ["The plasma frequency is 3.24 eV along a, 2.65 along c and 2.50 along b, with a root mean square of 2.81. On their own k-mesh, these sums have 0.80 states per eV and atom at the Fermi level.", "The resistivity times λ is 14.8 × 10⁻¹⁶ Ω m² along a, 21.1 along c and 22.9 along b, with a harmonic mean of 18.9."]}, "run_times": {"this_property": ["r²SCAN single point with band energies, 7 runs (14 atoms, 180 k-points): from 16 s (bands at 60 k-points) to 60 s (bands at 836 k-points) on 16 vCPUs (AMD EPYC), summing to 4.4 min.", "BoltzTraP2, band interpolation and Boltzmann transport, 4 runs (14 atoms): from 2 s (8 bands, 60 irreducible k-points) to 6 s (9 bands, 836 irreducible k-points) on 4 vCPUs (AMD EPYC), summing to 13 s.", "Together these used 72 vCPU-minutes."]}}